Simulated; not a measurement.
{"formula": "Sr4CuAu3", "space_group": "Pmm2", "property": "orbital make-up of the electronic states", "method": {"name": "r²SCAN, with Löwdin's projections of the states", "program": "our DFT code", "known_error": "In our tests on 61 crystals, our DFT code and VASP agreed within 0.05 eV on a centre and 1 point on a share nine times in ten, but another choice of orbitals often changes a share by 10 to 60% of itself, and typically moves a centre by 0.1 eV, or by 0.3 for an early metal's d and 0.7 for a metal's p."}, "notes": ["Our DFT code projects the states on free atoms' orbitals, made orthogonal by Löwdin's method, and our own script averages over energy, so counts and shares are approximate.", "A shell's centre is the mean energy of the middle 80% of its filled states, over all its element's atoms, and its marks are the means around their 10% and 90% points. Its count includes its share of the bonds, so a formally empty shell has one too.", "Energies are from the Fermi level, and states are counted down to −12 eV. A shell may have gaps between its marks, so its centre is a mean and needn't be a level. Weight in a distant band can pull a mark far out, and the centre too.", "Densities of states are of both spins, and are converged to about 5%, except beside narrow peaks and in dips. Those at the Fermi level are averaged over about 0.1 eV, so beside a steep edge they take in its tail.", "The rest of the states lies in shells that aren't named, such as most elements' outer s, or in no orbital, as between the atoms. Most metals' empty p shells aren't projected on, so their neighbours' counts and shares take in part of that weight.", "The empty d shell of Sr is projected on for the shares, and not for the counts.", "The d shell of Sr is wide enough to take in part of the neighbours' states, so its weight at the Fermi level can be too high.", "These states are calculated without spin–orbit coupling, which would split Au 5d."], "structure": {"cell": {"a": 4.375, "b": 4.618, "c": 11.569}, "sites": [["Sr", "1a", 0, 0, 0], ["Sr", "1b", 0, 0.5, 0.2792], ["Sr", "1c", 0.5, 0, 0.4993], ["Sr", "1d", 0.5, 0.5, 0.7777], ["Cu", "1a", 0, 0, 0.6962], ["Au", "1b", 0, 0.5, 0.5767], ["Au", "1c", 0.5, 0, 0.2168], ["Au", "1d", 0.5, 0.5, 0.0604]], "relaxed_in": "r²SCAN", "starting_structure": "a calculated one from the Alexandria database"}, "values": {"filled_shells": {"Cu 3d": {"electrons_per_atom": 9.9, "centre_eV": -2.74, "lower_mark_eV": -3.3, "upper_mark_eV": -2.4}, "Au 5d": {"electrons_per_atom": 9.9, "centre_eV": -4.79, "lower_mark_eV": -5.4, "upper_mark_eV": -3.9}}, "states_at_the_fermi_level_per_eV_per_atom": 0.59, "mean_states_per_eV_per_atom_in_ranges_from_the_fermi_level": {"−1.5 to 0 eV": 0.32, "−0.3 to 0 eV": 0.5, "0 to 0.3 eV": 0.58, "0 to 1.5 eV": 0.78}, "shares_at_the_fermi_level_percent": {"Sr 4d": 58, "Au 5d": 3, "Cu 3d": 1, "the rest": 38}, "states_at_the_fermi_level_per_eV_per_atom_of_its_element": {"Sr 4d": 0.68, "Cu 3d": 0.058, "Au 5d": 0.046}}, "ground_state": {"method": "r²SCAN", "program": "our DFT code", "energy_above_hull_meV_per_atom": 16, "magnetic_order": "none"}, "notes_on_the_results": {"notes": ["Within 1.5 eV of the Fermi level the density of states, per eV and atom and averaged over about 0.1 eV, is highest (1.15) at +0.80 eV. Within 1.5 eV of the Fermi level it is lowest (0.080) at the lower end of that range."]}, "run_times": {"this_property": ["Our DFT code, r²SCAN single point with density of states, 2 runs (8 atoms, 192 k-points, 1,260-point k-mesh for the density of states): 43 to 44 s each on 16 vCPUs (AMD EPYC).", "Of these, the runs added for the analysis of the shells (methods run: r²SCAN) used 11 vCPU-minutes.", "Of these, the runs added for the analysis of the Fermi level (methods run: r²SCAN) used 12 vCPU-minutes.", "A calculation may also rest on runs that weren't added for it."]}}